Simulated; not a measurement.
{"formula": "La4InGe", "space_group": "P2_1/m", "property": "plasma frequency and Fermi velocity", "method": {"name": "r²SCAN", "program": "The DFT code and BoltzTraP2 26.3.1", "known_error": "In our tests on 28 metals, its plasma frequencies missed the measured ones by 13% in the median and were mostly too high, most of all in the magnets Fe and FeSn, at 1.7 and 2.6 times the measured."}, "notes": ["BoltzTraP2 interpolated the bands from 1151 irreducible k-points. The sums over the Fermi surface are at 300 K, without spin–orbit coupling. The plasma frequency is Drude's, unscreened. All electrons are taken to have one mean free path λ, which isn't calculated. Correlations that make electrons heavier are left out.", "These are the figures of the magnetic order that is given, and can change much with that order.", "The remaining notes are on the crystal's structure and ground state.", "r²SCAN can give a metal moments that are too large, or that the real one lacks, and can choose the wrong order."], "structure": {"cell": {"a": 6.01, "b": 7.087, "c": 9.155, "beta": 100.68}, "sites": [["La", "2e", 0.1639, 0.25, 0.0471], ["La", "2e", 0.8021, 0.25, 0.6286], ["La", "4f", 0.3331, 0.5206, 0.7418], ["In", "2e", 0.226, 0.25, 0.4169], ["Ge", "2e", 0.6586, 0.25, 0.9503]], "relaxed_in": "r²SCAN", "starting_structure": "a calculated one from the Alexandria database"}, "values": {"plasma_frequency_eV": 1.64, "rms_fermi_velocity_1e5_m_per_s": 2.28, "resistivity_times_mean_free_path_1e-16_ohm_m2": 45.3, "lowest_plasma_frequency_eV": 1.49, "highest_plasma_frequency_eV": 1.76, "resistivity_times_mean_free_path_along_best_axis_1e-16_ohm_m2": 38.1, "resistivity_times_mean_free_path_along_worst_axis_1e-16_ohm_m2": 55.6, "spin_polarisation_of_current_percent": 7}, "ground_state": {"method": "r²SCAN", "program": "dft", "energy_above_hull_meV_per_atom": 44, "magnetic_order": "ferromagnetic"}, "notes_on_the_results": {"notes": ["The plasma frequency is 1.76 eV along b, 1.67 at 19° from c and 1.49 at 19° from the normal to the bc plane, with a root mean square of 1.64.", "The resistivity times λ is 38.1 × 10⁻¹⁶ Ω m² along b, 45.4 at 8° from [10−1] and 55.6 at 22° from the normal to the bc plane, with a harmonic mean of 45.3.", "The mean plasma frequency is 1.20 eV for the majority spin and 1.12 eV for the minority spin, which add in squares. In these sums the two spins have 0.42 and 0.21 states per eV and atom, with root-mean-square velocities of 2.05 and 2.69 × 10⁵ m/s. With one relaxation time, the current's spin polarisation is 7%, in favour of the majority spin."]}, "run_times": {"this_property": ["r²SCAN single point with band energies, 8 runs (12 atoms, 240 k-points, spin-polarised): from 73 s (bands at 65 k-points) to 2.8 min (bands at 576 k-points) on 16 vCPUs (AMD EPYC), summing to 16 min.", "BoltzTraP2, band interpolation and Boltzmann transport, 4 runs (12 atoms): from 4 s (17 bands, 65 irreducible k-points) to 10 s (18 bands, 1,151 irreducible k-points) on 4 vCPUs (AMD EPYC), summing to 23 s.", "Together these used 4.2 vCPU-hours."]}}